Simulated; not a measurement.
{"formula": "Y4GeO8", "space_group": "Pnma", "property": "electronic permittivity and Born charges", "method": {"name": "HSE06 perturbation theory, with the ions held, on the structure from r²SCAN", "program": "dft", "known_error": "In our tests of HSE06 on 19 crystals without moments, the electronic permittivity was typically 2% from the measured one, and at worst 35% too low."}, "notes": ["The indices and the reflectance, at normal incidence, hold well below the gap and above the vibrations, and the polarisability is by Clausius and Mossotti's relation. A single permittivity is a mean over directions, and the single index and the reflectance follow from the mean electronic permittivity. The principal indices are listed lowest first, and the birefringence is their spread.", "Tensors have x along a and y in the plane of a and b, and a Born tensor is that of the atom at its site's listed position, with a row for each direction of the field. An element's sites are numbered in the structure's order.", "The structure's stability wasn't tested in HSE06.", "The remaining notes are on the crystal's structure and ground state.", "The gap in r²SCAN is typically 20 to 30% too narrow, by our tests."], "values": {"electronic_permittivity": 3.58, "refractive_index": 1.89, "principal_refractive_indices": [1.87, 1.875, 1.927], "birefringence": 0.058, "reflectance_below_the_gap": 0.095, "electronic_polarisability_Å3_per_formula_unit": 19.4, "electronic_permittivity_tensor": [[3.52, 0, 0], [0, 3.5, 0], [0, 0, 3.71]], "born_charges_e": [{"site": "Y1", "mean": 3.6, "tensor": [[3.26, 0, -0.12], [0, 3.74, 0], [-0.08, 0, 3.8]]}, {"site": "Y2", "mean": 3.82, "tensor": [[4.13, 0, 0.28], [0, 3.54, 0], [0.06, 0, 3.79]]}, {"site": "Y3", "mean": 3.63, "tensor": [[3.43, 0.05, 0.1], [0.22, 3.53, -0.07], [0.01, 0.03, 3.91]]}, {"site": "Ge", "mean": 3.18, "tensor": [[3.09, 0, -0.08], [0, 3.03, 0], [-0.06, 0, 3.42]]}, {"site": "O1", "mean": -2.39, "tensor": [[-2.43, 0, 0.36], [0, -2.11, 0], [0.37, 0, -2.64]]}, {"site": "O2", "mean": -2.4, "tensor": [[-2.33, 0, -0.33], [0, -2.24, 0], [-0.42, 0, -2.63]]}, {"site": "O3", "mean": -2.14, "tensor": [[-1.96, 0, -0.12], [0, -1.78, 0], [-0.2, 0, -2.69]]}, {"site": "O4", "mean": -2.14, "tensor": [[-2.42, 0, 0.29], [0, -1.92, 0], [0.13, 0, -2.07]]}, {"site": "O5", "mean": -2.35, "tensor": [[-2.28, 0.2, -0.19], [0.37, -2.16, 0.19], [-0.14, 0.11, -2.62]]}, {"site": "O6", "mean": -2.04, "tensor": [[-1.82, 0.07, 0.25], [0.14, -2.5, 0.14], [0.11, 0.19, -1.79]]}]}, "measured": ["Measured on Y4GeO8 (phase not stated): refractive index 1.887."], "structure": {"cell": {"a": 18.201, "b": 7.098, "c": 5.438}, "sites": [["Y", "4c", 0.0202, 0.25, 0.0251], ["Y", "4c", 0.2157, 0.25, 0.0289], ["Y", "8d", 0.0975, 0.0067, 0.531], ["Ge", "4c", 0.3205, 0.25, 0.491], ["O", "4c", 0.1215, 0.25, 0.2767], ["O", "4c", 0.1214, 0.25, 0.7764], ["O", "4c", 0.3356, 0.25, 0.8132], ["O", "4c", 0.4016, 0.25, 0.3114], ["O", "8d", 0.0095, 0.5258, 0.2575], ["O", "8d", 0.2261, 0.5557, 0.8645]], "relaxed_in": "r²SCAN", "starting_structure": "a guess, made by putting other elements into another crystal's structure, and relaxing or resizing it with learned potentials"}, "ground_state": {"method": "r²SCAN", "program": "dft", "energy_above_hull_meV_per_atom": 0, "magnetic_order": "none"}, "run_times": {"this_property": ["HSE06 single point (52 atoms, 6 k-points): 65 s on 16 vCPUs (Intel Xeon).", "HSE06 DFPT permittivity and Born charges with their ground state (52 atoms, 6 k-points, further k-points of its own for the field's response): 2.8 min on 32 vCPUs (Intel Xeon).", "Together these used 1.8 vCPU-hours."]}}